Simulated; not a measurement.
{"formula": "PtGeS", "space_group": "Pca2_1", "property": "Seebeck coefficient against doping and temperature", "of": {"carriers": "electrons"}, "method": {"name": "Boltzmann equation at a constant relaxation time, on HSE06's bands with spin–orbit coupling, as our own script fitted them to its levels and r²SCAN's", "program": "The DFT code and BoltzTraP2 26.3.1"}, "notes": ["BoltzTraP2 interpolated the bands from 523 k-points that symmetry leaves distinct, and misses further points near the edges by about 3 meV.", "Each mass is that of one parabolic band with as many electrons and the same conductivity or Seebeck coefficient.", "The values without an axis are for grains of all orientations side by side.", "While one sign of carrier conducts, the coefficient depends on how the relaxation time changes with energy, and not on its length. The second set of values has scattering in proportion to the density of states, which in doped crystals missed measurements by more, nearly always falling short, and sometimes had the wrong sign.", "Doping only moves the Fermi level in the static crystal's bands, which is crude at 10²¹ per cm³. Phonon drag and polarons are left out, and whether the crystal can be so doped or so heated isn't calculated."], "caution": "Some of these results are doubtful; see the notes after them.", "structure": {"cell": {"a": 5.896, "b": 5.936, "c": 5.868}, "sites": [["Pt", "4a", 0.003, 0.2498, 0], ["Ge", "4a", 0.1132, 0.1317, 0.3864], ["S", "4a", 0.1136, 0.637, 0.1109]], "relaxed_in": "r²SCAN", "starting_structure": "a calculated one from the Materials Project"}, "values": {"net_doping_per_cm3": [1e+18, 1e+19, 1e+20, 1e+21], "seebeck_coefficient_microvolt_per_K": {"300 K": [-403, -224, -90, -35], "600 K": [-529, -335, -165, -72], "900 K": [-608, -412, -229, -106]}, "seebeck_coefficient_with_scattering_by_density_of_states_microvolt_per_K": {"300 K": [-309, -136, -44, 2], "600 K": [-429, -238, -81, 11], "900 K": [-501, -305, -126, -2]}, "seebeck_coefficient_by_axis_microvolt_per_K": {"a": {"300 K": [-407, -228, -84, -39], "600 K": [-525, -330, -157, -74], "900 K": [-602, -406, -223, -107]}, "b": {"300 K": [-403, -224, -92, -39], "600 K": [-535, -341, -173, -77], "900 K": [-617, -421, -239, -110]}, "c": {"300 K": [-399, -220, -95, -30], "600 K": [-530, -336, -166, -66], "900 K": [-607, -411, -228, -101]}}, "conductivity_over_relaxation_time_1e18_per_ohm_m_s": {"300 K": [0.11, 1.0, 9.8, 50], "600 K": [0.094, 0.93, 8.5, 48], "900 K": [0.076, 0.75, 6.9, 44]}, "conductivity_over_relaxation_time_by_axis_1e18_per_ohm_m_s": {"a": {"300 K": [0.11, 1.1, 10, 46], "600 K": [0.094, 0.93, 8.3, 44], "900 K": [0.074, 0.73, 6.7, 41]}, "b": {"300 K": [0.083, 0.8, 7.5, 45], "600 K": [0.073, 0.73, 6.8, 43], "900 K": [0.061, 0.61, 5.7, 40]}, "c": {"300 K": [0.13, 1.3, 12, 58], "600 K": [0.11, 1.1, 10, 56], "900 K": [0.092, 0.91, 8.4, 52]}}, "undoped_seebeck_coefficient_microvolt_per_K": {"900 K": -204}, "undoped_seebeck_coefficient_with_scattering_by_density_of_states_microvolt_per_K": {"900 K": -633}, "undoped_seebeck_coefficient_by_axis_microvolt_per_K": {"a": {"900 K": -241}, "b": {"900 K": 17}, "c": {"900 K": -375}}, "undoped_conductivity_over_relaxation_time_1e18_per_ohm_m_s": {"900 K": 0.0022}, "undoped_conductivity_over_relaxation_time_by_axis_1e18_per_ohm_m_s": {"a": {"900 K": 0.0021}, "b": {"900 K": 0.0022}, "c": {"900 K": 0.0024}}, "undoped_carriers_of_each_sign_per_cm3": {"900 K": 1.8e+16}, "fermi_level_above_the_conduction_band_bottom_eV": {"300 K": [-0.05, 0.02, 0.14, 0.36], "600 K": [-0.17, -0.05, 0.1, 0.34], "900 K": [-0.33, -0.15, 0.05, 0.31]}, "conductivity_mass_in_electron_masses": {"300 K": [0.26, 0.27, 0.29, 0.57], "600 K": [0.3, 0.3, 0.33, 0.59], "900 K": [0.37, 0.38, 0.41, 0.64]}, "seebeck_mass_in_electron_masses": {"300 K": [0.49, 0.55, 0.69, 1.2], "600 K": [0.66, 0.68, 0.76, 1.2], "900 K": [0.81, 0.82, 0.88, 1.3]}, "highest_power_factor_over_relaxation_time_1e10_W_per_m_K2_s": {"300 K": 8.3, "600 K": 25, "900 K": 50}, "doping_at_that_power_factor_per_cm3": {"300 K": 7e+19, "600 K": 1e+21, "900 K": 1e+21}, "seebeck_coefficient_at_that_power_factor_microvolt_per_K": {"300 K": -110, "600 K": -72, "900 K": -106}, "with_a_coefficient_of_at_least_100_microvolt_per_K": {"highest_power_factor_over_relaxation_time_1e10_W_per_m_K2_s": {"600 K": 24}, "doping_at_that_power_factor_per_cm3": {"600 K": 3e+20}, "seebeck_coefficient_at_that_power_factor_microvolt_per_K": {"600 K": -107}}, "gap_of_these_bands_eV": 1.39}, "ground_state": {"method": "r²SCAN", "program": "dft", "energy_above_hull_meV_per_atom": 0, "magnetic_order": "none"}, "notes_on_the_results": {"notes": ["The bands are r²SCAN's, corrected by a fit to HSE06's own levels at 38 k-points. Near the edges the fit misses a point that is left out of it by about 6 meV, on average.", "The bands have a gap of 1.39 eV, against a gap of 1.05 eV in r²SCAN with spin–orbit coupling.", "Within 0.3 eV of their bottom, the conduction bands have minima at a point near k = (0.4, 0.5, 0.38) (4 valleys, with one spin), at a point near k = (0.38, 0.5, 0.37) (4 valleys, with one spin, 0.07 eV higher), at a point near k = (0, 0.12, 0) (2 valleys, with one spin, 0.22 eV higher) and at a point near k = (0, 0.13, 0) (2 valleys, with one spin, 0.27 eV higher). Here k is in the reciprocal axes of the conventional cell. Valleys with a barrier of under 15 meV between them count as one. Where the coupling parts the spins, a valley that is named for a point may lie beside it.", "The undoped values hang on the gap, and the coefficient above all on the assumption that electrons and holes have the same relaxation time. At 900 K they hold only for a perfect crystal, since a real one's defects can outnumber so few carriers. At 300 and 600 K the gap is too wide for the sums to give them.", "The highest power factor is sought among the dopings of 10¹⁷ to 10²¹ per cm³ that give the coefficient the carriers' own sign, and leave the Fermi level within 0.5 eV of the gap. At 600 and 900 K it is still rising at one of those limits. At 600 K its coefficient is under 100 μV/K in size, so the carriers' own conduction of heat would leave a poor thermoelectric.", "The remaining notes are on the crystal's structure and ground state.", "At its size, the gap in r²SCAN is typically 20 to 40% too narrow, by our tests, and can be under half the real one."], "on_the_method": {"known_error": "In our only tests with gaps over 1 eV in r²SCAN, on three oxides and TiCoSb, whose gaps reach 2.2 eV, it fell short of all 14 measured coefficients, typically by a third."}}, "run_times": {"this_property": ["r²SCAN+SOC single point with band energies, 12 runs (12 atoms, 54 k-points): from 15 s (bands at 8 k-points) to 52 s (bands at 87 k-points) on 16 vCPUs (AMD EPYC), summing to 7.0 min.", "Gaussian-process model of a hybrid's correction to the bands, 3 runs: 5 s each on 4 vCPUs (AMD EPYC), summing to 15 s.", "HSE06+SOC single point with band energies, 3 runs (12 atoms, 3×3×3 k-mesh, light settings): from 3.3 min (bands at 9 k-points) to 6.1 min (bands at 12 k-points) on 16 vCPUs (AMD EPYC), summing to 13 min.", "BoltzTraP2, band interpolation and Boltzmann transport (12 atoms, 22 bands, 523 irreducible k-points): 28 s on 4 vCPUs (AMD EPYC).", "BoltzTraP2, band interpolation and search for valleys (12 atoms, 22 bands, 523 irreducible k-points): 19 s on 4 vCPUs (AMD EPYC).", "Together these used 5.3 vCPU-hours."]}}